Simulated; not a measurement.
{"formula": "Rb3TaBr2F6", "space_group": "C2/m", "property": "refractive index and optical absorption", "method": {"name": "r²SCAN by independent particles, moved to HSE06's gap, without excitons, local fields, phonons or spin–orbit coupling", "program": "dft", "known_error": "In our tests on 54 crystals with direct gaps over 1.2 eV, it missed the refractive index measured below the gap by 3% on average, while Abbe numbers were about a quarter too high, and absorption near the edge was often only half the measured."}, "notes": ["The onsets share the error of HSE06's gap. We have no test on such crystals, and in our tests on other compounds of early transition metals HSE06 was usually wider than the measured gap, mostly an edge of absorption, by 0.4 to 1.0 eV.", "The remaining notes are on the crystal's structure and ground state.", "The gap of a halide in r²SCAN is typically 25 to 35% too narrow, by our tests.", "With spin–orbit coupling a gap in r²SCAN is usually too narrow, so it needn't be nearer the real one than the gap without."], "caution": "Some of these results are doubtful; see the notes after them.", "structure": {"cell": {"a": 16.607, "b": 7.936, "c": 5.262, "beta": 93.53}, "sites": [["Rb", "2a", 0, 0, 0], ["Rb", "4f", 0.25, 0.25, 0.5], ["Ta", "2d", 0, 0.5, 0.5], ["Br", "4i", 0.1975, 0, 0.992], ["F", "4i", 0.3869, 0, 0.5576], ["F", "8j", 0.0187, 0.3265, 0.7463]], "relaxed_in": "r²SCAN", "starting_structure": "a calculated one from the Alexandria database"}, "values": {"refractive_index_at_long_wavelengths": 1.48, "electronic_permittivity": 2.18, "refractive_index_at_589_nm": 1.49, "refractive_index_at_589_nm_by_polarisation": {"along a": 1.48, "along b": 1.49, "along c": 1.5}, "birefringence_at_long_wavelengths": 0.02, "birefringence_at_589_nm": 0.022, "abbe_number": 46, "onset_of_direct_absorption_at_1_per_μm_eV": 4.76, "onset_above_band_gap_eV": 0.3, "onset_of_direct_absorption_at_10_per_μm_eV": 7.39, "direct_absorption_at_589_nm_per_μm": 0, "efficiency_of_an_ideal_solar_cell_0.5_μm_thick_by_direct_absorption_percent": 0.0}, "ground_state": {"method": "r²SCAN", "program": "dft", "energy_above_hull_meV_per_atom": 63, "magnetic_order": "none"}, "notes_on_the_results": {"notes": ["Every transition is moved up by 0.89 eV, which makes the least direct gap 4.46 eV, as in HSE06. That is also its band gap.", "The transition across r²SCAN's least direct gap, at Γ, is forbidden or nearly so: its Kane energy 2|p|²/m is under 0.01 eV. The first transition at that point whose mean Kane energy is 1 eV or more lies 1.34 eV higher.", "Direct absorption that is under 1 per μm, but can still matter in a thick piece, begins at the least direct gap of 4.46 eV.", "Some polarisation reaches 1 per μm at 4.61 eV, but from 5.24 to 5.43 eV none does, and only at 5.80 eV do they all. The first polarisation lies along b and the last along c, 90° apart. In between, the strongest absorption falls back to 0.42 per μm, at 5.34 eV.", "Up to 11 eV, the mean ε₂, smoothed by 0.1 eV, has peaks of 4.9 at 8.7 eV and 1.5 at 10.1 eV.", "Spin–orbit coupling, which is left out, narrows the least direct gap by 0.20 eV, and may move the onsets by as much.", "A weaker band lies below the main absorption, and the onset at 1 per μm may be either's."]}, "run_times": {"this_property": ["HSE06 single point with band energies (12 atoms, 18 k-points, bands at 5 k-points): 15 s on 16 vCPUs (Intel Xeon).", "r²SCAN single point with independent-particle optics (12 atoms, 48 k-points, 115 bands, k·p interpolation between the k-points): 86 s on 4 vCPUs (Intel Xeon).", "r²SCAN single point with independent-particle optics (12 atoms, 48 k-points, 1 k-point for the optics, 35 empty bands): 27 s on 4 vCPUs (Intel Xeon).", "Together these used 12 vCPU-minutes."]}}